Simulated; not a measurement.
{"formula": "CuMg2GaSe4", "space_group": "I-42m", "property": "point defect", "of": {"defect": "Zn on Ga's site"}, "method": {"name": "HSE06 supercell at one k-point, with the atoms held where r²SCAN left them after a search in PBEsol, and corrected for its size", "program": "VASP 6.6.1, with our DFT code for the band gap and the permittivities, and pydefect 0.10.1 for the correction", "known_error": "Only two deep acceptors' levels were checked, which were 0.06 and 0.13 eV deeper than measured; it binds localised holes less deeply than our study in r²SCAN, by up to 2 eV in the widest gaps."}, "notes": ["Charges from +1 to −1 were calculated, in a supercell of 48 atoms whose images lie 10.8 Å apart. There, at one mean-value k-point, away from Γ, VASP relaxed nine defect structures with PBEsol, and then, with r²SCAN, the best at each charge that the defect held. A relaxation stops, often at its first step in the second functional, once it is predicted to gain under 4 meV more in the first or 8 meV in the second, and that gain is counted. One that runs out of steps may have up to 50 meV left. The size correction (after Kumagai and Oba) uses a static permittivity of 8.4 to 8.6 by axis.", "Only the nearest neighbours are listed, so longer bonds may be left out.", "The remaining notes are on the crystal's structure and ground state.", "r²SCAN puts Cu's and Ag's filled d levels too high, so such a compound's gap is typically 0.6 to 1.1 eV too narrow, and can close."], "structure": {"cell": {"a": 5.779, "c": 11.509}, "sites": [["Cu", "2a", 0, 0, 0], ["Mg", "4d", 0, 0.5, 0.25], ["Ga", "2b", 0, 0, 0.5], ["Se", "8i", 0.2481, 0.2481, 0.3837]], "relaxed_in": "r²SCAN", "starting_structure": "a calculated one, made by putting other elements into a structure from the Materials Project or the Crystallography Open Database and relaxing it with the learned potential PET-OMat"}, "values": {"host_band_gap_eV": 2.21, "stable_charges": [0, -1], "further_charges_may_be_stable": true, "transition_levels": [{"charges": "0/-1", "above_valence_band_eV": 0.4, "below_conduction_band_eV": 1.81}]}, "ground_state": {"method": "r²SCAN", "program": "our DFT code", "energy_above_hull_meV_per_atom": 30, "magnetic_order": "none"}, "notes_on_the_results": {"notes": ["VASP then ran HSE06 on three of the defect's structures and on the perfect cell, with the atoms held. Those are the states that were stable in r²SCAN or might become so, and the hybrid hasn't tested any other charge. The valence-band top is the perfect cell's highest level, moved by r²SCAN's step from its k-point to the true top, and the gap of 2.2 eV is HSE06's by our DFT code.", "As the Fermi level rises through the gap, the defect's charge goes from 0 to −1. (0/−1) lies 0.40 eV above the valence-band top and 1.81 eV below the conduction-band bottom. No positive state was found to be stable in the gap (but no starting structure put a second hole into the first one's distortion).", "Counting from the valence-band top, the study from r²SCAN's energies, in the same gap, has (0/−1) at 0.53 eV. That study's energy at a charge of 0 isn't plain r²SCAN's, whose self-interaction tends to spread a carrier. The trapped hole's energy is taken from its orbital, as calculated in the same structure without that carrier.", "At a charge of −1, it has 4 Se at 2.44 Å, where Ga had 4 Se at 2.43 Å. At a charge of 0, with one unpaired electron and 65% of the atoms' spin on two Cu and two Se, it has 4 Se at 2.44 to 2.50 Å, where Ga had 4 Se at 2.43 Å.", "With self-interaction taken out, the study in r²SCAN traps a hole 0.53 eV from the valence-band top, at a charge of 0. Methods can differ by half an eV or more on such a carrier, even on one structure."]}, "run_times": {"this_property": ["Our DFT code, r²SCAN single point (8 atoms, 75 k-points): 12 s on 4 vCPUs (Intel Xeon Platinum 8488C).", "Our DFT code, HSE06 single point with band energies (8 atoms, 75 k-points, bands at 2 k-points): 62 s on 16 vCPUs (AMD EPYC).", "Our DFT code, r²SCAN single point with band energies (8 atoms, 5×5×5 k-mesh, bands at 4 k-points): 7 s on 4 vCPUs (Intel Xeon 6975P-C).", "Our DFT code, r²SCAN DFPT Γ-point phonons, permittivity and Born charges with their ground state (8 atoms, 147 k-points, further k-points of its own for the field's response): 2.2 min on 4 vCPUs (Intel Xeon 6975P-C).", "pydefect, finite-size charge corrections, 14 runs: 2 to 3 s each on 4 vCPUs, summing to 30 s.", "Its runs, timed or not, include those on the perfect crystal, and the semilocal search for the defect's structures."]}}